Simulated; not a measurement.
{"material": "amorphous Mg₅₈Al₃₄Si₈ oxide", "family": "silicate, aluminate and oxynitride glasses", "design": {"Al": 34, "Mg": 58, "Sr": 0, "La": 0, "Y": 0, "Sc": 0, "Ta": 0, "Ti": 0, "nitrogen": 0}, "nominal_atomic_percent": {"Mg": 25.78, "Al": 15.11, "Si": 3.56, "O": 55.56}, "method": "A learned potential (a NEP fitted to r²SCAN) cooled 16 melts of about 397 atoms from 3512 K at 7 K/ps in LAMMPS. Anions were kept from pairing in the melts, and any percentage of N in the name is of the anions. The densities and neighbours are the potential's, at 300 K, over the 16 that stayed amorphous. The mean coordination counts the anions around a cation, which lie within 2.4 Å of Al, 2.7 Å of Mg and 2.1 Å of Si. The neighbours are counted in the same way. The rest are means over small cells, which the potential quenched faster. r²SCAN in the DFT code relaxed the atoms without spin, in a cell whose volume the potential had set, and HSE06 was run on the result. A gap lies between a cell's highest filled and lowest empty levels at Γ, so tail and defect states count. The formation energy is from the elements' crystals and O₂ and N₂ molecules, with no correction. The quench is many orders of magnitude faster than any real melt's, and the glass has no hydrogen or pores, so a deposited film may be denser or lighter. This composition may crystallise or unmix when it is really melted.", "check_against_measurements": {"summary": "This method's density was compared with 56 measurements on bulk silicate, aluminate and oxynitride glasses, of which 23 were new after the potential's last refit. It was 4% low on average and 11% low at worst, in the only glass with Ta, and a change between two glasses was off by 3.7% (root mean square). Only one glass had Ti, and every one with nitrogen also had Mg, Sr, Sc, Y or La. The number density is the same quantity over the known mean mass, so it has the same errors. No deposited film was compared, and nor was any gap, formation energy or coordination number.", "properties": {"density": {"bar": "met", "least_change_taken_as_resolved": "8%"}, "number density": {"bar": "met", "least_change_taken_as_resolved": "8%"}}}, "density_g_per_cm3": {"mean": 2.858, "standard_error": 0.008}, "atoms_per_nm3": {"mean": 85.087, "standard_error": 0.232}, "mean_coordination": {"mean": 4.531, "standard_error": 0.011}, "formation_energy_ev_per_atom": {"mean": -2.938, "standard_error": 0.008}, "r2scan_gap_ev": {"mean": 3.725, "standard_error": 0.074}, "hse06_gap_ev": {"mean": 4.762, "standard_error": 0.077}, "each_glass_density_g_per_cm3": [2.868, 2.921, 2.847, 2.815, 2.904, 2.815, 2.881, 2.877, 2.81, 2.859, 2.871, 2.87, 2.839, 2.869, 2.845, 2.839], "neighbours": {"Al": {"O": {"number": 4.148, "distance_angstrom": 1.791}}, "Mg": {"O": {"number": 4.828, "distance_angstrom": 2.089}}, "Si": {"O": {"number": 4.0, "distance_angstrom": 1.638}}}, "small_cells": {"asked": 6, "relaxed": 6, "with_hse06": 6, "whose_relaxation_ended_early": 0, "with_crystalline_order": 0}, "run_times": ["a learned potential's quench at 7 K/ps in LAMMPS, 4 melts to a run, 4 runs (398 to 399 atoms): 3,517 to 5,679 s each on 4 vCPUs (AMD EPYC).", "a learned potential's quench of 6 small cells in LAMMPS (81 atoms): 351 s on 4 vCPUs (AMD EPYC).", "r²SCAN relaxation, 6 runs (79 to 81 atoms): 13 to 32 s each on 16 vCPUs (AMD EPYC).", "r²SCAN single point, 6 runs (79 to 81 atoms): 6 to 10 s each on 16 vCPUs (AMD EPYC, Intel Xeon).", "HSE06 single point, 6 runs (79 to 81 atoms): 19 to 22 s each on 16 vCPUs (AMD EPYC, Intel Xeon)."]}